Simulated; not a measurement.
{"formula": "Ba3MgPa2O9", "space_group": "P-3m1", "property": "orbital make-up of the electronic states", "method": {"name": "r²SCAN, with Löwdin's projections of the states", "program": "our DFT code", "known_error": "In our tests on 61 crystals, our DFT code and VASP agreed within 0.05 eV on a centre and 1 point on a share nine times in ten, but another choice of orbitals often changes a share by 10 to 60% of itself, and typically moves a centre by 0.1 eV, or by 0.3 for an early metal's d and 0.7 for a metal's p."}, "notes": ["Our DFT code projects the states on free atoms' orbitals, made orthogonal by Löwdin's method, and our own script averages over energy, so counts and shares are approximate.", "A shell's centre is the mean energy of the middle 80% of its filled states, over all its element's atoms, and its marks are the means around their 10% and 90% points. Its count includes its share of the bonds, so a formally empty shell has one too.", "What a shell has below the lowest energy that is counted, as in the 2s bands of N, O and F, is left out, so its count can be short.", "Energies are from the valence-band top, and states are counted down to −12 eV, or −17 for Ba 5p. A shell may have gaps between its marks, so its centre is a mean and needn't be a level. Weight in a distant band can pull a mark far out, and the centre too.", "In reality the 5f states of Pa are much changed by spin–orbit coupling and by correlation, which are left out, so their figures are only a rough guide.", "The shares of the highest filled and the lowest empty state are means over any states that are degenerate with them. Those within 0.3 eV can differ, since a flatter band nearby can outweigh that state.", "The rest of the states lies in shells that aren't named, such as most elements' outer s, or in no orbital, as between the atoms. Most metals' empty p shells aren't projected on, so their neighbours' counts and shares take in part of that weight.", "The empty d shell of Ba is projected on for the shares, and not for the counts.", "The d shells of Ba and Pa are wide enough to take in part of the neighbours' states, so their weight in the filled states can be too high.", "These states are calculated without spin–orbit coupling, which would split Ba 5p.", "The remaining notes are on the crystal's structure and ground state.", "Few compounds of Pa have been made, so a missing competing phase is likelier than usual.", "Where empty 5f levels set the gap, that in r²SCAN can be far narrower than a hybrid functional's, and we haven't tested it against measurement.", "With spin–orbit coupling a gap in r²SCAN is usually too narrow, so it needn't be nearer the real one than the gap without."], "values": {"filled_shells": {"Ba 5p": {"electrons_per_atom": 5.9, "centre_eV": -11.43, "lower_mark_eV": -11.7, "upper_mark_eV": -11.0}, "Pa 6d": {"electrons_per_atom": 1.8, "centre_eV": -3.04, "lower_mark_eV": -6.1, "upper_mark_eV": -1.9}, "Pa 5f": {"electrons_per_atom": 1.6, "centre_eV": -1.78, "lower_mark_eV": -2.9, "upper_mark_eV": -0.5}, "O 2p": {"electrons_per_atom": 4.9, "centre_eV": -1.91, "lower_mark_eV": -3.5, "upper_mark_eV": -0.5}}, "shares_within_0.3_eV_of_the_valence_band_top_percent": {"O 2p": 85, "Pa 5f": 6, "Ba 5d": 1, "the rest": 8}, "shares_within_0.3_eV_of_the_conduction_band_bottom_percent": {"Pa 5f": 95, "Ba 5d": 3, "the rest": 1}, "shares_of_the_highest_filled_state_percent": {"O 2p": 89, "Pa 5f": 4, "the rest": 7}, "shares_of_the_lowest_empty_state_percent": {"Pa 5f": 93, "Ba 5d": 7}}, "structure": {"cell": {"a": 6.074, "c": 7.519}, "sites": [["Ba", "1a", 0, 0, 0], ["Ba", "2d", "1/3", "2/3", 0.3501], ["Mg", "1b", 0, 0, 0.5], ["Pa", "2d", "1/3", "2/3", 0.8198], ["O", "3e", 0.5, 0, 0], ["O", "6i", 0.1656, 0.8344, 0.6634]], "relaxed_in": "r²SCAN", "starting_structure": "a calculated one from the Alexandria database"}, "ground_state": {"method": "r²SCAN", "program": "our DFT code", "energy_above_hull_meV_per_atom": 11, "magnetic_order": "none"}, "notes_on_the_results": {"notes": ["The highest energy at which Ba 5p holds most of the states is −11.17 eV, and the next band begins 6.90 eV above that."]}, "run_times": {"this_property": ["Our DFT code, r²SCAN single point with density of states, 2 runs (15 atoms, 100 k-points, 968-point k-mesh for the density of states): 17 to 32 s each on 16 vCPUs (Intel Xeon).", "Of these, the runs added for the analysis of the shells (methods run: r²SCAN) used 4.5 vCPU-minutes.", "Of these, the runs added for the analysis of the band edges (methods run: r²SCAN) used 8.5 vCPU-minutes.", "A calculation may also rest on runs that weren't added for it."]}}